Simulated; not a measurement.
{"what": "The least recoil energy that knocks H₂O off a surface, as in sputtering and in the ion step of plasma atomic layer etching", "surface": "fluorinated monoclinic HfO₂(001), with 7.6 bridging F per nm², then modified (added HF: 6 in the cell, or 5.7 per nm²)", "kick": "It's given to the group H₂O, led by its O, along the outward normal. All its atoms get the same velocity, whereas a real collision usually hits one. Of a recoil of the O alone, only 89% would be the motion of the group as a whole, so its threshold could be quite different.", "series": "Other records change the material, its ending, the modifier, its coverage, the kicked atoms or the angle.", "method": "Born–Oppenheimer molecular dynamics in plane-wave PAW DFT, with r²SCAN in VASP, a cutoff of 400 eV and no dipole correction. It has Γ alone, Gaussian smearing of 0.08 eV, whose free energy it follows, and the PAW files F, H, Hf_pv and O.", "search": "The kicked atoms are given one common velocity, and the rest start still, at 0 K. Velocity Verlet moves them on VASP's forces, with no thermostat and a time step that keeps each move under about 0.1 Å. As bonds stretch, the electrons are solved again from spin-polarised starts, and a lower state is taken. A trial near the threshold then goes back to about where that state became the lower. The energy that it still gains is added to the outward motion of the kicked atoms and their ligands. A trial ends once the leading atom has turned back, or has come clear, with whatever it carries, by 2.5 Å more than the covalent radii's sum and at least 4 Å, or by 0.8 Å less once it's over the whole slab and pulled by under 0.2 eV/Å. One that does neither in 1.6 ps or 700 steps, or that nears the slab's next image, counts as not leaving. One that is clear counts as leaving if it has energy to spare. That is its kinetic energy along the normal, less the binding that remains and the numerical drift of the total energy, of which a hot molecule, or one with atoms that weren't kicked, is charged only its rise's share. The binding comes from the slab and the fragment calculated apart, each neutral and as it stands. Kicks are tried until one that takes it off and one that doesn't lie within 6%. That assumes that a stronger kick never does less, which can fail where the atom runs into others or can take them with it. Where that seemed likely, a weaker kick was tried too.", "limits": "This is one site and one direction, and counts only the first flight. What leaves is taken to be neutral, and the electrons stay in their lowest state that was found. Their total spin is free to change, which a real flight may be too quick for, and would then cost more. There are no vibrations, which would spread the threshold, and no spin–orbit coupling, which would lower it for a heavy open-shell atom. It isn't the ion energy at which sputtering begins, since an ion passes on only part of its energy, and that has to be turned outwards.", "check_against_measurements": "Three thresholds in r²SCAN were checked against electron-beam damage. A threshold's largest part is the energy to free an atom, which was checked by 24 elements' cohesive energies, without zero-point or spin–orbit terms. In r²SCAN those are a mean of 0.36 eV (6%) off, and the differences between elements 0.51 eV (25%), of which 94% have the right sign. The three thresholds meet the marks that were set beforehand, and those differences miss theirs, of 20%. Neither check has a surface of this sort, so it's unchecked.", "slab": "Hf₃₂F₂₂H₆O₅₆, over 106 Å². The slab was cut from the bulk crystal, with 4 trilayers, of which the lowest is held. Water was split on it, at places that were sought with the learned potential PET-MAD and ranked in r²SCAN+rVV10, and each OH was then replaced by F. Its back has the same ending, which is held too. Of the surface before its modification: A form in which half of the F have changed places with O is lower by about 0.01 eV for each F. The modified layer is the lowest, in r²SCAN+rVV10 in our DFT code, of those that learned potentials proposed after 12,235 trial structures. A plasma leaves a layer that is less ordered, and often thicker. A search found a rearranged form of the unmodified surface that r²SCAN+rVV10 puts 0.20 eV a cell lower, which wasn't used. Its lattice is r²SCAN+rVV10's, from our DFT code. Its free atoms were relaxed in r²SCAN in VASP, to a largest force of 0.03 eV/Å.", "threshold_in_r²SCAN": {"eV": 1.5, "between_eV": [1.471, 1.552], "found": "where the spare energy vanishes, by interpolation", "the_O_leaves_just_above_it_as": "H₂O", "ratio_to_the_frozen_removal_energy": 0.85}, "the_kicked_atoms": {"about": "In r²SCAN, before the kick. Bonds are judged by distance, up to 1.25 times the covalent radii's sum, but none is counted between a compound's cations, and only one for an H on a non-metal. Bader's charges scatter by about 0.1 e between like atoms.", "kicked_mass_Da": 18.0, "depth_of_the_O_under_the_highest_atom_Å": 0.31, "bonds_to_the_rest_Å": {"O–Hf": [2.26]}, "bonds_within_the_group_Å": {"O–H": [0.98, 0.98]}, "Bader_charges_e": {"the_kicked_O": -1.3, "the_whole_group": 0.08, "mean_of_the_atoms_that_hold_it": {"Hf": 2.72}}, "the_slab's_gap_on_these_k_points_eV": 4.67}, "frozen_removal_energy": {"about": "The energy to take the kicked atoms far away with every atom frozen, theirs and the slab's, as single points on the r²SCAN structure. The slab and the free atoms are each neutral, and each the lowest that a few starting spins led to. The other methods start from r²SCAN's electronic states, and only rVV10 has long-range dispersion. Nothing relaxes, so it's more than a desorption energy.", "eV": {"r²SCAN": 1.76, "r²SCAN+rVV10": 1.93, "PBEsol": 1.69, "RPBE": 0.92, "HSE06": 1.55}, "the_methods": "agree that it costs energy", "spread_eV": 1.02, "spread_%_of_r²SCAN's": 57.8, "moments_in_r²SCAN_μB": {"free H₂O": 0, "the slab that is left": 0.0}}, "trials_in_r²SCAN": [{"kick_eV": 1.471, "outcome": "H₂O comes clear, but would fall back", "after_fs": 160, "steps_calculated": 107, "highest_rise_of_the_group's_centre_Å": 3.22, "binding_that_remains_eV": 0.08, "spare_eV": -0.03, "drift_of_the_total_energy_%_of_the_kick": 7.5}, {"kick_eV": 1.552, "outcome": "H₂O leaves", "after_fs": 141, "steps_calculated": 94, "highest_rise_of_the_group's_centre_Å": 3.17, "binding_that_remains_eV": 0.08, "spare_eV": 0.05, "drift_of_the_total_energy_%_of_the_kick": 6.6}, {"kick_eV": 1.658, "outcome": "H₂O leaves", "after_fs": 126, "steps_calculated": 84, "highest_rise_of_the_group's_centre_Å": 3.18, "binding_that_remains_eV": 0.09, "spare_eV": 0.14, "drift_of_the_total_energy_%_of_the_kick": 6.4}, {"kick_eV": 2.764, "outcome": "H₂O leaves", "after_fs": 73, "steps_calculated": 49, "highest_rise_of_the_group's_centre_Å": 3.14, "kinetic_energy_along_the_normal_eV": 1.37, "binding_that_remains_eV": 0.1, "spare_eV": 1.21, "drift_of_the_total_energy_%_of_the_kick": 3.3}], "the_slowest_flight_that_left": {"about": "In r²SCAN, after the kick of 1.552 eV. The rise, the kinetic energy and the pull are along the normal, for the centre of mass of the kicked atoms with any ligands that hung on them, less any that have broken away. Their moment is that within the PAW spheres, which hold only part of it.", "columns": ["fs", "rise_Å", "kinetic_energy_eV", "the_cell's_potential_energy_eV", "pull_back_eV_per_Å", "moment_μB"], "rows": [[13.3, 0.51, 1.13, 0.4, 1.08, 0.0], [29.8, 1.02, 0.69, 0.78, 0.6, 0.0], [50.8, 1.53, 0.48, 0.93, 0.32, 0.0], [73.3, 2.01, 0.36, 0.97, 0.18, 0.0], [100.3, 2.5, 0.28, 1.03, 0.12, 0.0], [130.3, 3.0, 0.24, 1.17, 0.04, 0.0]], "hardest_pull_eV_per_Å": 1.09, "at_a_rise_of_Å": 0.46, "as_H₂O_comes_clear": {"angle_from_the_normal_deg": 8, "kinetic_energy_of_its_sideways_motion_eV": 0.01, "kinetic_energy_of_its_rotation_and_vibration_eV": 0.0, "kinetic_energy_of_the_slab_eV": 0.22, "largest_move_of_an_atom_of_the_slab_Å": 0.92}}, "tests_of_the_method": {"The frozen removal energy in r²SCAN on a shifted 2×2 mesh": {"eV": 1.76, "difference_eV": 0.0, "difference_%": -0.1}}, "structure": {"about": "In Å, with atoms counted from 0.", "cell": [[10.179, 0.0, 0.0], [0.0, 10.368, 0.0], [0.0, 0.0, 25.2]], "symbols": ["F", "F", "F", "F", "O", "O", "O", "O", "F", "F", "F", "F", "Hf", "Hf", "Hf", "Hf", "Hf", "Hf", "Hf", "Hf", "O", "O", "O", "O", "O", "O", "O", "O", "O", "O", "O", "O", "Hf", "Hf", "Hf", "Hf", "O", "O", "O", "O", "O", "O", "O", "O", "Hf", "Hf", "Hf", "Hf", "O", "O", "O", "O", "O", "O", "O", "O", "Hf", "Hf", "Hf", "Hf", "F", "O", "O", "F", "F", "F", "H", "H", "F", "H", "F", "F", "O", "O", "O", "O", "Hf", "Hf", "Hf", "Hf", "O", "O", "O", "O", "O", "O", "O", "O", "Hf", "Hf", "Hf", "Hf", "O", "O", "O", "O", "O", "O", "O", "O", "Hf", "Hf", "Hf", "Hf", "F", "O", "O", "F", "F", "F", "H", "H", "F", "H", "F", "F"], "positions": [[4.031, 1.17, 2.0], [4.032, 6.354, 2.0], [9.121, 1.17, 2.0], [9.121, 6.354, 2.0], [4.256, 8.927, 2.235], [9.346, 8.927, 2.235], [4.256, 3.742, 2.235], [9.346, 3.743, 2.235], [6.488, 6.151, 2.609], [6.487, 0.966, 2.609], [1.398, 0.966, 2.609], [1.398, 6.151, 2.609], [8.123, 10.096, 3.149], [8.124, 4.912, 3.149], [3.034, 10.096, 3.149], [3.034, 4.912, 3.149], [0.0, 7.572, 3.374], [0.001, 2.387, 3.374], [5.09, 7.572, 3.374], [5.09, 2.387, 3.374], [6.765, 3.53, 3.748], [1.676, 8.714, 3.748], [1.676, 3.53, 3.748], [6.765, 8.714, 3.748], [8.695, 6.424, 4.466], [3.606, 1.24, 4.466], [8.695, 1.24, 4.466], [3.606, 6.424, 4.466], [9.126, 9.076, 4.753], [9.127, 3.897, 4.751], [5.921, 6.814, 5.288], [5.924, 1.628, 5.281], [2.459, 2.786, 5.647], [2.461, 7.963, 5.652], [9.8, 5.399, 6.112], [9.809, 0.21, 6.104], [1.303, 4.269, 6.398], [1.307, 9.444, 6.399], [8.22, 6.507, 7.069], [8.216, 1.323, 7.062], [3.621, 3.831, 7.29], [3.62, 9.02, 7.306], [0.345, 0.853, 7.967], [5.442, 6.051, 7.998], [2.064, 4.925, 8.272], [2.077, 10.155, 8.262], [9.364, 7.578, 8.7], [9.352, 2.377, 8.691], [0.905, 8.647, 8.986], [0.939, 3.353, 8.927], [2.687, 6.472, 9.681], [2.687, 1.285, 9.698], [3.206, 9.149, 9.876], [8.315, 3.966, 9.841], [4.997, 1.694, 10.592], [10.066, 6.99, 10.629], [6.766, 7.953, 10.827], [6.695, 2.775, 10.901], [3.811, 0.237, 11.36], [3.855, 5.415, 11.295], [0.666, 4.597, 11.011], [2.318, 6.485, 12.184], [0.637, 2.964, 12.93], [7.86, 9.007, 12.298], [8.069, 3.715, 12.209], [5.507, -0.922, 11.485], [0.23, 3.797, 13.234], [2.358, 6.614, 13.141], [4.623, 5.508, 13.1], [5.208, 2.187, 13.238], [7.273, 1.189, 12.109], [4.453, 0.71, 13.14], [14.216, 9.076, 4.753], [14.217, 3.897, 4.751], [11.01, 6.814, 5.288], [11.014, 1.628, 5.281], [7.549, 2.786, 5.647], [7.55, 7.963, 5.652], [14.89, 5.399, 6.112], [14.899, 0.21, 6.104], [6.392, 4.269, 6.398], [6.396, 9.444, 6.399], [13.309, 6.507, 7.069], [13.306, 1.323, 7.062], [8.71, 3.831, 7.29], [8.71, 9.02, 7.306], [5.434, 0.853, 7.967], [10.531, 6.051, 7.998], [7.154, 4.925, 8.272], [7.167, 10.155, 8.262], [14.454, 7.578, 8.7], [14.441, 2.377, 8.691], [5.994, 8.647, 8.986], [6.029, 3.353, 8.927], [7.776, 6.472, 9.681], [7.777, 1.285, 9.698], [8.295, 9.149, 9.875], [13.404, 3.966, 9.841], [10.087, 1.694, 10.592], [15.155, 6.99, 10.629], [11.855, 7.953, 10.827], [11.785, 2.775, 10.901], [8.901, 0.237, 11.36], [8.945, 5.415, 11.296], [5.756, 4.596, 11.011], [7.407, 6.485, 12.184], [5.727, 2.964, 12.93], [12.949, 9.007, 12.298], [13.158, 3.715, 12.209], [10.597, -0.922, 11.485], [5.32, 3.797, 13.234], [7.447, 6.614, 13.141], [9.712, 5.507, 13.1], [10.298, 2.187, 13.238], [12.363, 1.189, 12.109], [9.542, 0.71, 13.14]], "held_atoms": [0, 1, 2, 3, 4, 5, 6, 7, 8, 9, 10, 11, 12, 13, 14, 15, 16, 17, 18, 19, 20, 21, 22, 23, 24, 25, 26, 27], "kicked_atoms": [62, 66, 113], "direction_of_the_kick": [0, 0, 1], "moves_of_over_0.2_Å_by_the_end_of_the_trial_at_1.552_eV": {"O 49": [-0.1, 0.21, 0.13], "F 60": [-0.37, -0.56, 0.63], "O 62": [-0.05, 0.15, 3.26], "H 66": [-0.2, -0.04, 2.51], "H 67": [-0.24, -0.17, -0.03], "F 112": [-0.2, 0.5, 0.07], "H 113": [0.48, 0.16, 2.36]}}, "run_times": ["r²SCAN relaxation in VASP (116 atoms): 750 s on 32 vCPUs (Intel Xeon).", "single point in VASP (r²SCAN), 8 runs (113 to 116 atoms): 96 to 315 s each on 32 vCPUs (AMD EPYC, Intel Xeon).", "single points of a free atom or molecule in VASP, in several spin states (r²SCAN), 5 runs (3 atoms): 37 to 45 s each on 16 vCPUs (AMD EPYC, Intel Xeon).", "a leg of a r²SCAN trajectory in VASP, 5 runs (116 atoms): 457 to 4,552 s each on 32 vCPUs (AMD EPYC, Intel Xeon).", "single points in VASP (r²SCAN, r²SCAN+rVV10, PBEsol, RPBE), 2 runs (113 to 116 atoms): 164 to 169 s each on 32 vCPUs (AMD EPYC, Intel Xeon).", "single points of a free atom or molecule in VASP, in several spin states (r²SCAN, r²SCAN+rVV10, PBEsol, RPBE) (3 atoms): 57 s on 16 vCPUs (Intel Xeon).", "r²SCAN single point in VASP, with Bader's charges by critic2 (116 atoms): 185 s on 32 vCPUs (AMD EPYC).", "single points in VASP (r²SCAN, HSE06), 2 runs (113 to 116 atoms): 735 to 873 s each on 32 vCPUs (AMD EPYC).", "single points of a free atom or molecule in VASP, in several spin states (r²SCAN, HSE06) (3 atoms): 60 s on 16 vCPUs (AMD EPYC)."]}